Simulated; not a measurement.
{"formula": "Ag3PSe4", "space_group": "Pmn2_1", "property": "thermal expansion", "method": {"name": "the quasi-harmonic approximation to first order (Grüneisen's relation), by finite displacements in r²SCAN", "program": "The DFT code for the forces and stresses, with our own scripts for the phonons and their sums", "known_error": "In our test of r²SCAN on 31 insulators without moments, mostly simple and all bonded in three dimensions, the mean coefficient near 300 K was typically 9% from the measured one, and nine in ten were within 20%, while the seven whose axes were compared, all uniaxial, were typically 1 × 10⁻⁶/K off along an axis and 4 at worst, which a crystal that expands more may exceed."}, "notes": ["The phonons are frozen waves at 4 special wavevectors, in supercells of up to 32 atoms, with the crystal pulled and pushed by up to 0.8%.", "The modes and the stiffness are kept as at 0 K, so above 300 K a real crystal's coefficient usually rises further than these do.", "The listed modes are at the volume of 0 K, and their Grüneisen parameters are for pressure from all sides. A single mode's is less sure than a group's, above all at a low frequency.", "Left out are defects, melting and other changes of phase, and any anharmonicity beyond the modes' shift with strain.", "A mean coefficient is over the directions, and at one temperature unless a range is named. The bulk moduli are Reuss's bound. Those at 0 and 300 K are the static lattice's at those temperatures' volumes, so they have only the softening that comes from swelling. The modes are grouped by frequency, and their Grüneisen parameters are weighted by heat capacity. Those, the thermal pressures and any compliances are at the volume of 0 K with zero-point motion, and the mean coefficient is the thermal pressure over three times the modulus there.", "Wavevectors q are in the reciprocal axes of the conventional cell.", "The remaining notes are on the crystal's structure and ground state.", "r²SCAN puts Cu's and Ag's filled d levels too high, so such a compound's gap is typically 0.6 to 1.1 eV too narrow, and can close."], "caution": "Some of these results are doubtful; see the notes after them.", "structure": {"cell": {"a": 7.959, "b": 7.343, "c": 6.674}, "sites": [["Ag", "2a", 0, 0.1622, 0], ["Ag", "4b", 0.2045, 0.2793, 0.3778], ["P", "2a", 0, 0.7984, 0.4077], ["Se", "2a", 0, 0.0645, 0.5694], ["Se", "2a", 0, 0.8105, 0.0744], ["Se", "4b", 0.2252, 0.6372, 0.5032]], "relaxed_in": "r²SCAN", "starting_structure": "a calculated one from the Materials Project"}, "values": {"mean_linear_expansion_at_300_K_1e-6_per_K": 23, "expansion_by_axis_at_300_K_1e-6_per_K": {"a": 42, "b": -18.8, "c": 46}, "thermal_pressure_by_axis_at_300_K_MPa_per_K": {"a": 2.9, "b": 1.8, "c": 3.0}, "compliances_at_0_K_per_TPa": {"S11": 24.1, "S22": 24.5, "S33": 23.9, "S12": -11.3, "S13": -2.41, "S23": -10.1}, "mean_linear_expansion_by_temperature_1e-6_per_K": {"100 K": 20, "200 K": 22, "300 K": 23, "400 K": null, "500 K": null, "700 K": null, "1000 K": null, "1300 K": null}, "mean_linear_expansion_from_300_to_1000_K_1e-6_per_K": null, "fully_quasi_harmonic_expansion_at_300_K_1e-6_per_K": null, "mean_gruneisen_parameter_at_300_K": 1.74, "mean_frequency_by_third_of_the_modes_cm-1": {"lowest": 41, "middle": 116, "highest": 261}, "gruneisen_parameter_by_third_of_the_modes": {"lowest": 3.0, "middle": 1.2, "highest": 0.9}, "part_of_mean_expansion_by_third_of_the_modes_1e-6_per_K": {"lowest": 14.0, "middle": 5.6, "highest": 3.5}, "thermal_pressure_at_300_K_MPa_per_K": 2.8, "zero_point_swelling_percent_of_volume": 0.45, "volume_at_300_K_Å3_per_atom": 24.92, "density_at_300_K_g_per_cm3": 5.59, "static_bulk_modulus_GPa": 41, "bulk_modulus_at_0_K_GPa": 40, "bulk_modulus_at_300_K_GPa": 36, "heat_capacity_at_constant_pressure_at_300_K_J_per_K_mol_atoms": 24.4, "specific_heat_at_300_K_J_per_g_K": 0.292, "calculated_wavevectors": [{"at": "q = (1/2, 0, 0)", "percent_of_zone": 25.0, "modes_as_cm-1_and_gruneisen_parameter": [[25, 4.0], [25, 4.0], [26, -0.1], [26, -0.1], [31, 6.3], [31, 6.3], [35, 4.9], [35, 4.9], [45, 0.8], [45, 0.8], [49, 3.0], [49, 3.0], [57, 2.4], [57, 2.4], [62, 2.7], [62, 2.7], [71, 2.2], [71, 2.2], [86, 1.3], [86, 1.3], [103, 0.7], [103, 0.7], [111, 1.0], [111, 1.0], [114, 1.2], [114, 1.2], [134, 1.2], [134, 1.2], [145, 1.1], [145, 1.1], [151, 1.1], [151, 1.1], [161, 0.6], [161, 0.6], [168, 1.1], [168, 1.1], [178, 1.43], [178, 1.43], [188, 1.09], [188, 1.09], [216, 0.67], [216, 0.67], [382, 0.71], [382, 0.71], [390, 0.72], [390, 0.72], [402, 0.43], [402, 0.43]]}, {"at": "q = (1/2, 1/2, 0)", "percent_of_zone": 25.0, "modes_as_cm-1_and_gruneisen_parameter": [[21, 7.3], [21, 7.3], [29, 2.8], [29, 2.8], [32, 2.1], [32, 2.1], [38, 2.5], [38, 2.5], [43, 3.3], [43, 3.3], [47, 2.4], [47, 2.4], [57, 1.5], [57, 1.5], [62, 2.8], [62, 2.8], [75, 2.2], [75, 2.2], [90, 1.3], [90, 1.3], [107, 1.3], [107, 1.3], [108, 0.9], [108, 0.9], [118, 1.2], [118, 1.2], [129, 0.8], [129, 0.8], [148, 1.2], [148, 1.2], [152, 1.1], [152, 1.1], [158, 0.4], [158, 0.4], [168, 1.1], [168, 1.1], [172, 1.25], [172, 1.25], [191, 1.29], [191, 1.29], [216, 0.68], [216, 0.68], [379, 0.71], [379, 0.71], [390, 0.7], [390, 0.7], [404, 0.43], [404, 0.43]]}, {"at": "q = (1/2, 0, 1/2)", "percent_of_zone": 25.0, "modes_as_cm-1_and_gruneisen_parameter": [[24, 6.5], [24, 6.5], [30, 3.3], [30, 3.3], [32, 0.6], [32, 0.6], [39, 4.4], [39, 4.4], [43, 1.4], [43, 1.4], [50, 3.5], [50, 3.5], [55, 2.0], [55, 2.0], [60, 2.1], [60, 2.1], [75, 2.0], [75, 2.0], [91, 1.9], [91, 1.9], [103, 0.7], [103, 0.7], [110, 1.2], [110, 1.2], [121, 0.9], [121, 0.9], [132, 0.9], [132, 0.9], [145, 0.8], [145, 0.8], [151, 1.2], [151, 1.2], [161, 0.8], [161, 0.8], [167, 1.0], [167, 1.0], [173, 1.6], [173, 1.6], [190, 1.12], [190, 1.12], [216, 0.66], [216, 0.66], [386, 0.71], [386, 0.71], [390, 0.67], [390, 0.67], [409, 0.43], [409, 0.43]]}, {"at": "q = (1/2, 1/2, 1/2)", "percent_of_zone": 25.0, "modes_as_cm-1_and_gruneisen_parameter": [[24, 3.0], [24, 3.0], [29, 7.5], [29, 7.5], [35, 1.5], [35, 1.5], [39, 3.3], [39, 3.3], [44, 0.7], [44, 0.7], [50, 3.3], [50, 3.3], [56, 2.0], [56, 2.0], [57, 1.8], [57, 1.8], [78, 2.4], [78, 2.4], [92, 1.4], [92, 1.4], [101, 0.9], [101, 0.9], [114, 1.2], [114, 1.2], [128, 1.2], [128, 1.2], [131, 0.7], [131, 0.7], [149, 1.1], [149, 1.1], [152, 1.0], [152, 1.0], [159, 0.9], [159, 0.9], [161, 0.8], [161, 0.8], [169, 1.3], [169, 1.3], [190, 1.28], [190, 1.28], [217, 0.7], [217, 0.7], [388, 0.63], [388, 0.63], [390, 0.71], [390, 0.71], [408, 0.43], [408, 0.43]]}]}, "ground_state": {"method": "r²SCAN", "program": "dft", "energy_above_hull_meV_per_atom": 2, "magnetic_order": "none"}, "notes_on_the_results": {"notes": ["As a check, a set that samples the zone more coarsely (2 special wavevectors, in supercells of up to 32 atoms) gives a mean coefficient of 21.0 × 10⁻⁶/K and a mean Grüneisen parameter of 1.58, both at 300 K. Along an axis the two sets' coefficients differ by up to 9.0 × 10⁻⁶/K. Both sets were chosen by the learned potentials PET-OMAD and PET-MAD, which give 47.9 and 18.2 × 10⁻⁶/K for the mean coefficient at 300 K, on structures that the potentials relaxed and DFT didn't.", "By 400 K its length along an axis has changed by over 1.7%, beyond which this first-order theory isn't trusted. At face value, and if the crystal stays solid, its mean coefficients in 10⁻⁶/K are 23.4 at 400 K, 23.5 at 500 K, 23.6 at 700 K, 23.7 at 1000 K, 23.7 at 1300 K and an average of 23.5 from 300 to 1000 K, none of which is counted as a result.", "The full quasi-harmonic approximation, which lets the crystal soften as it swells, gives 40.3 × 10⁻⁶/K, which differs by over 15%, and so isn't counted as a result. In our test on alkali halides it was 30 to 60% above measurement in PBEsol, and 10 to 25% in r²SCAN, while the first-order value was within 10% in both. Here the full approximation takes each frequency as a straight line in the strain. In our test on seven cubic crystals, a fifth to a third of its rise over the first-order value came from that simplification.", "In the coarser set of wavevectors, the Grüneisen parameters of the groups of modes differ by up to 0.48, and their mean frequencies by up to 1%.", "Modes with a negative Grüneisen parameter cancel under 1% of what the rest adds to the mean coefficient. In the coarser set that share is 0%.", "In DFT the crystal has no imaginary mode at the wavevectors that were calculated for these numbers, near the volume that zero-point motion gives it. It is stable throughout the zone in the learned potentials PET-OMAD, PET-MAD and PET-OMat, on structures that the potentials relaxed and DFT didn't.", "A separate calculation of its harmonic spectrum, by frozen waves, found no imaginary mode at its own wavevectors.", "The remaining notes are on the crystal's structure and ground state.", "The crystal's relaxation moved far from the starting structure."]}, "run_times": {"this_property": ["The learned potential PET-OMAD, relaxation, and quasi-harmonic phonons in supercells (16-atom unit cell): 3.8 min on 4 vCPUs (AMD EPYC).", "The learned potential PET-MAD, relaxation, and quasi-harmonic phonons in supercells (16-atom unit cell): 4.8 min on 4 vCPUs (AMD EPYC).", "The learned potential PET-OMat, relaxation, and quasi-harmonic phonons in supercells (16-atom unit cell): 3.8 min on 4 vCPUs (AMD EPYC).", "r²SCAN single point, 42 runs (16 atoms, 150 k-points): from 33 s to 1.7 min (542 eV cutoff) on 4 vCPUs, summing to 40 min.", "r²SCAN single point, 372 runs (32 atoms): from 40 s (72 k-points) to 4.4 min (72 k-points, 542 eV cutoff) on 16 vCPUs, summing to 8.8 h.", "Together these used 144 vCPU-hours."]}}